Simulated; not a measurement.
{"formula": "Cs2PaSeI5", "space_group": "I4mm", "property": "refractive index and optical absorption", "method": {"name": "r²SCAN+rVV10 by independent particles, moved to HSE06's gap, without excitons, local fields, phonons or spin–orbit coupling", "program": "dft", "known_error": "In our tests on 54 crystals with direct gaps over 1.2 eV, it missed the refractive index measured below the gap by 3% on average, while Abbe numbers were about a quarter too high, and absorption near the edge was often only half the measured."}, "notes": ["If p, d or f levels of Pa and I form a band edge, spin–orbit coupling mixes them, which can brighten a weak or forbidden transition, though not one that parity forbids. r²SCAN+rVV10 misplaces the f levels of Pa, so the transitions from or to them are unreliable.", "The onsets share the error of HSE06's gap. In our three tests on gaps that end in an empty f level, HSE06 without spin–orbit coupling lay 0 to 1.1 eV above the measured optical gap.", "The remaining notes are on the crystal's structure and ground state.", "Few compounds of Pa have been made, so a missing competing phase is likelier than usual.", "Where empty 5f levels set the gap, that in r²SCAN+rVV10 can be far narrower than a hybrid functional's, and we haven't tested it against measurement.", "With spin–orbit coupling a gap in r²SCAN+rVV10 is usually too narrow, so it needn't be nearer the real one than the gap without."], "caution": "Some of these results are doubtful; see the notes after them.", "structure": {"cell": {"a": 8.256, "c": 11.571}, "sites": [["Cs", "4b", 0, 0.5, 0], ["Pa", "2a", 0, 0, 0.234], ["Se", "2a", 0, 0, 0.0142], ["I", "2a", 0, 0, 0.4961], ["I", "8c", 0.2438, 0.2438, 0.7513]], "relaxed_in": "r²SCAN+rVV10", "starting_structure": "a calculated one from the Alexandria database"}, "values": {"refractive_index_at_long_wavelengths": 2.05, "electronic_permittivity": 4.21, "refractive_index_at_589_nm": 2.17, "refractive_index_at_589_nm_by_polarisation": {"across c": 2.15, "along c": 2.22}, "birefringence_at_long_wavelengths": 0.063, "birefringence_at_589_nm": 0.076, "abbe_number": null, "onset_of_direct_absorption_at_1_per_μm_eV": 2.84, "onset_above_band_gap_eV": 0.23, "onset_of_direct_absorption_at_10_per_μm_eV": 3.2, "direct_absorption_at_589_nm_per_μm": 0, "efficiency_of_an_ideal_solar_cell_0.5_μm_thick_by_direct_absorption_percent": 6.1}, "ground_state": {"method": "r²SCAN+rVV10", "program": "dft", "energy_above_hull_meV_per_atom": 18, "magnetic_order": "none"}, "notes_on_the_results": {"notes": ["Every transition is moved up by 1.06 eV, which makes the least direct gap 2.67 eV, as in HSE06. The band gap in HSE06 is 2.61 eV, and without phonons nothing is absorbed between the two.", "The transition across r²SCAN+rVV10's least direct gap, at Γ, is forbidden or nearly so: its Kane energy 2|p|²/m is under 0.01 eV. The first transition at that point whose mean Kane energy is 1 eV or more lies 2.48 eV higher.", "The polarisations' onsets lie close together: their spread, from where one reaches 1 per μm to where all do, is 0.04 eV.", "Up to 10 eV, the mean ε₂, smoothed by 0.1 eV, has 5 peaks, of which the lowest in energy and the most prominent are 2.9 at 3.6 eV, 4.2 at 5.4 eV, 5.7 at 7.9 eV and 5.6 at 9.0 eV.", "The mean index rises by 0.1284 from 656 to 486 nm, for an Abbe number of 9.1, which doesn't count, since the crystal absorbs at or near those wavelengths.", "Sunlight (AM1.5G) offers 4.9 mA/cm² above the band gap of 2.61 eV, of which a film 500 nm thick on a mirror, with no reflection at its front, absorbs 2.9 by direct transitions. With only the radiative loss of a perfect absorber with that gap, a film's efficiency would be 6.1%.", "Spin–orbit coupling, which is left out, narrows the least direct gap by 0.28 eV, and may move the onsets by as much. A solar cell's efficiency could be far from this one."]}, "run_times": {"this_property": ["HSE06 single point with band energies (9 atoms, 3×3×3 k-mesh, bands at 4 k-points): 2.3 min on 16 vCPUs (Intel Xeon).", "r²SCAN+rVV10 single point with independent-particle optics (9 atoms, 75 k-points, 144 bands, k·p interpolation between the k-points): 1.8 min on 4 vCPUs (Intel Xeon).", "r²SCAN+rVV10 single point with independent-particle optics (9 atoms, 75 k-points, 1 k-point for the optics, 33 empty bands): 79 s on 4 vCPUs (Intel Xeon).", "Together these used 49 vCPU-minutes."]}}